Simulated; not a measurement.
{"formula": "Tl4Ca3Cl10", "space_group": "I4/mmm", "property": "electric field gradients and quadrupole couplings", "method": {"name": "r²SCAN+rVV10", "program": "dft", "known_error": "In our tests on 74 crystals, 83 quadrupole couplings of various elements lay typically 10% from the measured ones, and within 25% four times in five, though small ones can be far off."}, "notes": ["The gradients are for atoms at rest. Vzz is the tensor's principal value of largest size. A coupling is the size of eQVzz/h, for the isotope's tabulated quadrupole moment Q (Stone, IAEA, INDC(NDS)-0833, 2021). A site's number counts its element's sites in the structure's order.", "Spin–orbit coupling is left out, which can move the gradients at and beside Tl. In our tests it moved some heavy elements' by next to nothing, and Bi's in Bi₂Se₃ by over half.", "We haven't compared a gradient at Tl1 and Tl2 with measurement, so the known error doesn't cover it.", "The remaining notes are on the crystal's structure and ground state.", "Without spin–orbit coupling, the gap in r²SCAN+rVV10 of a halide of Tl or Pb is typically about 10% too narrow.", "With spin–orbit coupling a gap in r²SCAN+rVV10 is usually too narrow, so it needn't be nearer the real one than the gap without."], "structure": {"cell": {"a": 5.286, "c": 36.707}, "sites": [["Tl", "4e", 0, 0, 0.299], ["Tl", "4e", 0, 0, 0.4303], ["Ca", "2a", 0, 0, 0], ["Ca", "4e", 0, 0, 0.1452], ["Cl", "4c", 0, 0.5, 0], ["Cl", "4e", 0, 0, 0.0721], ["Cl", "4e", 0, 0, 0.2176], ["Cl", "8g", 0, 0.5, 0.1406]], "relaxed_in": "r²SCAN+rVV10", "starting_structure": "a calculated one from the Alexandria database"}, "values": {"sites": {"Tl1": {"Vzz_1e21_V_per_m2": -12.0, "asymmetry": 0.0}, "Tl2": {"Vzz_1e21_V_per_m2": 0.3, "asymmetry": 0.0}, "Ca1": {"Vzz_1e21_V_per_m2": -0.165, "asymmetry": 0.0, "isotope": "43Ca", "quadrupole_coupling_size_MHz": 0.163, "highest_NQR_line_MHz": 0.035}, "Ca2": {"Vzz_1e21_V_per_m2": -0.24, "asymmetry": 0.0, "isotope": "43Ca", "quadrupole_coupling_size_MHz": 0.242, "highest_NQR_line_MHz": 0.052}, "Cl1": {"Vzz_1e21_V_per_m2": 1.22, "asymmetry": 0.47, "Vzz_axis": "at right angles to c (towards a neighbouring Ca)", "isotope": "35Cl", "quadrupole_coupling_size_MHz": 2.41, "highest_NQR_line_MHz": 1.25}, "Cl2": {"Vzz_1e21_V_per_m2": 1.73, "asymmetry": 0.0, "Vzz_axis": "along c (towards a neighbouring Ca)", "isotope": "35Cl", "quadrupole_coupling_size_MHz": 3.42, "highest_NQR_line_MHz": 1.71}, "Cl3": {"Vzz_1e21_V_per_m2": 2.26, "asymmetry": 0.0, "Vzz_axis": "along c (towards a neighbouring Ca)", "isotope": "35Cl", "quadrupole_coupling_size_MHz": 4.46, "highest_NQR_line_MHz": 2.23}, "Cl4": {"Vzz_1e21_V_per_m2": 1.34, "asymmetry": 0.73, "Vzz_axis": "at right angles to c (towards a neighbouring Ca)", "isotope": "35Cl", "quadrupole_coupling_size_MHz": 2.64, "highest_NQR_line_MHz": 1.43}}}, "ground_state": {"method": "r²SCAN+rVV10", "program": "dft", "energy_above_hull_meV_per_atom": 57, "magnetic_order": "none"}, "notes_on_the_results": {"notes": ["By Löwdin's projections, Cl2's p orbital along the axis of Vzz holds 1.82 electrons, and the two across it 1.86 each on average; Cl3's p orbital along the axis of Vzz holds 1.79 electrons, and the two across it 1.87 each on average; Cl4's p orbital along the axis of Vzz holds 1.81 electrons, and the two across it 1.85 each on average. These counts move charge from anions to cations, so they compare only between sites with like neighbours, and to about 0.03 electron. In our tests an imbalance of under 0.2 electron followed the gradient poorly."]}, "run_times": {"this_property": ["r²SCAN+rVV10 single point with electric field gradients (17 atoms, 81 k-points): 15 s on 4 vCPUs (AMD EPYC).", "r²SCAN+rVV10 single point (17 atoms, 81 k-points): 19 s on 4 vCPUs (AMD EPYC).", "Together these used 2.3 vCPU-minutes."]}}